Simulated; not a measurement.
{"formula": "CaMoON2", "space_group": "P1", "property": "refractive index and optical absorption", "method": {"name": "r²SCAN by independent particles, moved to HSE06's gap, without excitons, local fields, phonons or spin–orbit coupling", "program": "dft", "known_error": "In our tests on 54 crystals with direct gaps over 1.2 eV, it missed the refractive index measured below the gap by 3% on average, while Abbe numbers were about a quarter too high, and absorption near the edge was often only half the measured."}, "notes": ["The onsets share the error of HSE06's gap. In our tests on 150 semiconductors to which it gave 1 to 4 eV, HSE06 missed the measured gap by 0.3 eV on average, and was up to about 1 eV too narrow in ionic ones.", "The remaining notes are on the crystal's structure and ground state.", "The gap in r²SCAN is typically 20 to 30% too narrow, by our tests."], "caution": "Some of these results are doubtful; see the notes after them.", "values": {"refractive_index_at_long_wavelengths": 2.92, "electronic_permittivity": 8.53, "refractive_index_at_589_nm": 3.43, "refractive_index_at_589_nm_by_polarisation": {"at 39° from b": 3.15, "at 26° from c": 3.37, "at 7° from a": 3.74}, "birefringence_at_long_wavelengths": 0.268, "birefringence_at_589_nm": 0.589, "abbe_number": null, "onset_of_direct_absorption_at_1_per_μm_eV": 2.08, "onset_above_band_gap_eV": 0.19, "onset_of_direct_absorption_at_10_per_μm_eV": 2.53, "direct_absorption_at_589_nm_per_μm": 1.2, "efficiency_of_an_ideal_solar_cell_0.5_μm_thick_by_direct_absorption_percent": 19.7}, "structure": {"cell": {"a": 5.508, "b": 5.554, "c": 9.692, "alpha": 74.82, "beta": 73.49, "gamma": 60.98}, "sites": [["Ca", "1a", 0, 0, 0], ["Ca", "1a", 0.2401, 0.2393, 0.2529], ["Ca", "1a", 0.4877, 0.485, 0.4987], ["Ca", "1a", 0.7493, 0.7793, 0.7349], ["Mo", "1a", 0.0909, 0.1515, 0.6328], ["Mo", "1a", 0.3628, 0.3939, 0.872], ["Mo", "1a", 0.6388, 0.6177, 0.1175], ["Mo", "1a", 0.8747, 0.8537, 0.3674], ["O", "1a", 0.0828, 0.8928, 0.5383], ["O", "1a", 0.5154, 0.0254, 0.5397], ["O", "1a", 0.5585, 0.3616, 0.0539], ["O", "1a", 0.7895, 0.238, 0.3067], ["N", "1a", 0.0189, 0.4741, 0.0367], ["N", "1a", 0.2187, 0.309, 0.7565], ["N", "1a", 0.2257, 0.7038, 0.265], ["N", "1a", 0.31, 0.7349, 0.795], ["N", "1a", 0.4878, 0.9248, 1.0012], ["N", "1a", 0.6793, 0.8013, 0.2671], ["N", "1a", 0.7782, 0.1908, 0.7761], ["N", "1a", 0.9547, 0.4702, 0.5098]], "relaxed_in": "r²SCAN", "starting_structure": "a calculated one from the Open Quantum Materials Database"}, "ground_state": {"method": "r²SCAN", "program": "dft", "energy_above_hull_meV_per_atom": 89, "magnetic_order": "none"}, "notes_on_the_results": {"notes": ["Every transition is moved up by 0.62 eV, which makes the least direct gap 1.96 eV, as in HSE06. The band gap in HSE06 is 1.88 eV, and without phonons nothing is absorbed between the two.", "The transition across r²SCAN's least direct gap, at Γ, is weak: its Kane energy 2|p|²/m is 0.11 eV, as a mean over polarisations. The first transition at that point whose mean Kane energy is 1 eV or more lies 1.38 eV higher.", "Some polarisation reaches 1 per μm at 1.98 eV, and at 2.21 eV all of them do, a spread of 0.23 eV. The first polarisation lies at 10° from c and the last at 39° from b, 65° apart.", "Up to 9 eV, the mean ε₂, smoothed by 0.1 eV, has peaks of 11 at 4.4 eV and 6.3 at 7.9 eV.", "Light of 589 nm lies above the direct gap, so the index there is the real part of a complex one, which we haven't tested and which can change fast with the wavelength. The mean index rises by 0.4798 from 656 to 486 nm, for an Abbe number of 5.1, which doesn't count, since the crystal absorbs at or near those wavelengths.", "Sunlight (AM1.5G) offers 17.4 mA/cm² above the band gap of 1.88 eV, of which a film 500 nm thick on a mirror, with no reflection at its front, absorbs 13.6 by direct transitions. With only the radiative loss of a perfect absorber with that gap, a film's efficiency would be 19.7%."]}, "run_times": {"this_property": ["HSE06 single point with band energies (20 atoms, 75 k-points, bands at 12 k-points): 70 s on 16 vCPUs (AMD EPYC).", "r²SCAN single point with independent-particle optics (20 atoms, 75 k-points, 176 bands, k·p interpolation between the k-points): 53 s on 16 vCPUs (AMD EPYC).", "r²SCAN single point with independent-particle optics (20 atoms, 75 k-points, 1 k-point for the optics, 66 empty bands): 31 s on 16 vCPUs (AMD EPYC).", "Together these used 41 vCPU-minutes."]}}